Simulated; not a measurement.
{"formula": "ZrMoFe", "space_group": "Amm2", "property": "electric field gradients and quadrupole couplings", "method": {"name": "r²SCAN", "program": "dft", "known_error": "In our tests on 74 crystals, none a known magnet or with a U, 83 quadrupole couplings lay typically 10% from the measured ones, but small ones can be far off, and in four salts with nearly degenerate d orbitals Fe's Mössbauer splittings were mostly 1.6 to 3 times too large."}, "notes": ["The gradients are for atoms at rest. Vzz is the tensor's principal value of largest size. A coupling is the size of eQVzz/h, for the isotope's tabulated quadrupole moment Q (Stone, IAEA, INDC(NDS)-0833, 2021). A site's number counts its element's sites in the structure's order.", "The gradients are those of the magnetic state, whose order, uneven filling of the orbitals or slight distortion can give a site a gradient or an asymmetry that the structure's symmetry forbids. Where it makes a site's atoms differ, the largest is given. An NQR line leaves out the hyperfine field of that order, which would split it.", "The remaining notes are on the crystal's structure and ground state.", "r²SCAN puts the magnetic metals Cr, Fe and Co too low in energy beside many of their compounds, so one that has been made can seem unstable, most of all where that element is among its competing phases.", "r²SCAN can give a metal moments that are too large, or that the real one lacks, and can choose the wrong order."], "caution": "Some of these results are doubtful; see the notes after them.", "structure": {"cell": {"a": 8.527, "b": 5.201, "c": 8.988}, "sites": [["Zr", "4c", 0.197, 0, 0], ["Zr", "4c", 0.3187, 0, 0.3314], ["Mo", "2a", 0, 0, 0.4967], ["Mo", "2b", 0.5, 0, 0.829], ["Mo", "4d", 0, 0.249, 0.2481], ["Fe", "4c", 0.2601, 0, 0.6629], ["Fe", "4e", 0.5, 0.2475, 0.0753]], "relaxed_in": "r²SCAN", "starting_structure": "a calculated one from the Alexandria database"}, "values": {"sites": {"Zr1": {"Vzz_1e21_V_per_m2": 1.27, "asymmetry": 0.51, "isotope": "91Zr", "quadrupole_coupling_size_MHz": 5.41, "highest_NQR_line_MHz": 1.55}, "Zr2": {"Vzz_1e21_V_per_m2": 1.05, "asymmetry": 0.59, "isotope": "91Zr", "quadrupole_coupling_size_MHz": 4.48, "highest_NQR_line_MHz": 1.27}, "Mo1": {"Vzz_1e21_V_per_m2": -4.54, "asymmetry": 0.54, "Vzz_axis": "along a", "isotope": "95Mo", "quadrupole_coupling_size_MHz": 2.41, "highest_NQR_line_MHz": 0.689}, "Mo2": {"Vzz_1e21_V_per_m2": 3.9, "asymmetry": 0.76, "Vzz_axis": "along a", "isotope": "95Mo", "quadrupole_coupling_size_MHz": 2.08, "highest_NQR_line_MHz": 0.572}, "Mo3": {"Vzz_1e21_V_per_m2": -3.38, "asymmetry": 0.45, "Vzz_axis": "along a", "isotope": "95Mo", "quadrupole_coupling_size_MHz": 1.8, "highest_NQR_line_MHz": 0.52}, "Fe1": {"Vzz_1e21_V_per_m2": -3.21, "asymmetry": 0.16}, "Fe2": {"Vzz_1e21_V_per_m2": -2.08, "asymmetry": 0.83}}}, "ground_state": {"method": "r²SCAN", "program": "dft", "energy_above_hull_meV_per_atom": 65, "magnetic_order": "antiferromagnetic"}, "notes_on_the_results": {"notes": ["By Löwdin's projections, Mo1's d orbitals hold 5.44 electrons, and dxy + dx²−y² − (dxz + dyz)/2 − dz² is +0.02, with z along the axis of Vzz; Mo2's d orbitals hold 5.60 electrons, and dxy + dx²−y² − (dxz + dyz)/2 − dz² is −0.05, with z along the axis of Vzz; Mo3's d orbitals hold 5.45 electrons, and dxy + dx²−y² − (dxz + dyz)/2 − dz² is +0.02, with z along the axis of Vzz. These counts move charge from anions to cations, so they compare only between sites with like neighbours, and to about 0.03 electron. A positive imbalance makes Vzz more positive, but uneven p orbitals, which aren't counted, often outweigh it.", "At Zr1, Zr2, Fe1 and Fe2, a coarser mesh of k-points may change the gradient by up to a quarter, or by 0.04 × 10²¹ V/m² where it is small.", "Where the asymmetry is near 1, Vzz's sign and axis say little."]}, "run_times": {"this_property": ["r²SCAN single point with electric field gradients, 2 runs (24 atoms, spin-polarised): 1.8 min (240 k-points) and 3.4 min (480 k-points) on 16 vCPUs (Intel Xeon).", "r²SCAN single point (24 atoms, 240 k-points, spin-polarised): 3.3 min on 16 vCPUs (Intel Xeon).", "Together these used 2.3 vCPU-hours."]}}